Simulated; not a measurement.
{"formula": "Cd4SeS3", "space_group": "Pmn2_1", "property": "point defect", "of": {"defect": "interstitial H"}, "method": {"name": "r²SCAN+rVV10 supercell at one k-point, searched from several starting structures in PBEsol, corrected for its size, and set against HSE06's band edges", "program": "VASP 6.6.1, with our DFT code for the band edges and the permittivity, and pydefect 0.10.1 for the correction", "known_error": "Hydrogen's levels were 0.07 eV from measured ones on average in eight semiconductors; formation energies were 0.5 eV off for Schottky and Frenkel pairs, nearly all in halides, and a like calculation of neutral oxygen vacancies was 0.8 eV off."}, "notes": ["Charges from +1 to −1 were calculated, in a supercell of 48 atoms whose images lie 9.9 Å apart. There, at one mean-value k-point, away from Γ, VASP relaxed 13 defect structures with PBEsol, and then, with r²SCAN+rVV10, the best at each charge that the defect held. A relaxation stops, often at its first step in the second functional, once it is predicted to gain under 4 meV more in the first or 8 meV in the second, and that gain is counted. One that runs out of steps may have up to 50 meV left. The size correction (after Kumagai and Oba) uses a static permittivity of 8.8 to 9.4 by axis.", "H₂ is taken as no richer than at 1000 K and 1 bar, and all else is at 0 K. Steam and hydrogen's other gaseous compounds are counted only as solids at 0 K, so in a crystal that hydrogen reduces easily the true formation energy is higher.", "Only its likeliest places were calculated, so a lower one may have been missed. Only the nearest neighbours are listed, so longer bonds may be left out.", "The remaining notes are on the crystal's structure and ground state.", "The gap in r²SCAN+rVV10 is typically 20 to 30% too narrow, by our tests."], "structure": {"cell": {"a": 8.371, "b": 7.25, "c": 6.812}, "sites": [["Cd", "2a", 0, 0.163, 0], ["Cd", "2a", 0, 0.8217, 0.4838], ["Cd", "4b", 0.2439, 0.6624, 0.9828], ["Se", "2a", 0, 0.1649, 0.6116], ["S", "2a", 0, 0.8295, 0.1113], ["S", "4b", 0.2491, 0.3342, 0.1104]], "relaxed_in": "r²SCAN+rVV10", "starting_structure": "a calculated one from the Alexandria database"}, "values": {"host_band_gap_eV": 2.04, "stable_charges": [1, -1], "transition_levels": [{"charges": "+1/-1", "above_valence_band_eV": 1.81, "below_conduction_band_eV": 0.24}], "formation_energy_with_fermi_level_at_valence_band_top_eV": {"+1": 0.3, "-1": 3.91}, "formation_energy_with_fermi_level_in_mid_gap_eV": 1.32, "growth_for_these_energies": {"favours_the_defect": "most", "chemical_potentials_from_elements_at_0_K_eV": {"H": -0.71}, "in_equilibrium_with": ["H₂ gas at 1000 K and 1 bar"]}}, "ground_state": {"method": "r²SCAN+rVV10", "program": "our DFT code", "energy_above_hull_meV_per_atom": 2, "magnetic_order": "none"}, "notes_on_the_results": {"notes": ["Aligned by the mean electrostatic potential, HSE06's valence-band top lies 0.34 eV below r²SCAN+rVV10's, and its conduction-band bottom 0.26 eV above r²SCAN+rVV10's, whose gap is 1.45 eV with the supercell's settings. Unless it is said below, a deep level stays put while those edges move, so its depth changes by that edge's shift.", "The level (+1/−1) takes more than one electron at once (negative U), and there the charge 0 lies 0.21 eV higher by a hydrogen-like estimate.", "At a charge of +1, it has 1 S at 1.35 Å. At a charge of −1, it has 2 Cd at 1.97 Å."]}, "run_times": {"this_property": ["Our DFT code, r²SCAN single point, 2 runs (16 atoms): 15 s (24 k-points) and 40 s (96 k-points) on 4 vCPUs (AMD EPYC).", "Our DFT code, r²SCAN single point with band energies (16 atoms, 24 k-points, bands at 72 k-points): 18 s on 16 vCPUs (AMD EPYC).", "Our DFT code, r²SCAN single point with band energies (16 atoms, 24 k-points, bands at 5 k-points): 21 s on 4 vCPUs (AMD EPYC).", "Our DFT code, HSE06 single point (16 atoms, 36 k-points): 2.8 min on 16 vCPUs (AMD EPYC).", "Our DFT code, r²SCAN single point with band energies (16 atoms, 54 k-points, bands at 4 k-points): 33 s on 4 vCPUs (Intel Xeon Platinum 8259CL).", "Our DFT code, r²SCAN DFPT Γ-point phonons, permittivity and Born charges with their ground state (16 atoms, 36 k-points, 100-point k-mesh for the density and further k-points of its own for the field's response): 7.2 min on 4 vCPUs (Intel Xeon 6975P-C).", "pydefect, finite-size charge corrections, 13 runs: 2 to 3 s each on 4 vCPUs (AMD EPYC), summing to 27 s.", "Its runs, timed or not, include those on the perfect crystal, and any on an element, but not those behind its hull of competing phases."]}}